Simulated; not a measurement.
{"formula": "Ba3Ta5O15", "space_group": "P4/mbm", "property": "core-level shift in X-ray photoemission", "of": {"line": "Ta 4f", "reference": "tantalum, in space group 229"}, "method": {"name": "r²SCAN without spin–orbit coupling, with a core electron lifted to the Fermi level on one atom in a supercell of 92 atoms, and the valence electrons relaxed (ΔSCF). Our own script subtracts the reference crystal's result", "program": "VASP 6.6.1", "known_error": "In our tests on 43 lines of metals it missed the measured shifts by 0.3 eV on average, and Pd's and Pt's in intermetallics were about 0.6 too high."}, "notes": ["The sites of Ta are numbered as the structure lists them, and a value without a site is the mean over its atoms.", "A positive shift is a higher binding energy than the reference's. The initial-state part is from the level's depth in the ground state, and the screening part is positive where the hole is screened less well than in the reference. Satellites, vibrations and surfaces are left out.", "The level's depth is from the crystal's own cell, and the screening part from two runs of the supercell with the same settings, with the hole and without. There the hole's atom is a species of its own, and the others may have softer PAW files.", "The reference was calculated at its measured structure."], "caution": "The crystal's structure or ground state is in some doubt; see the notes after the results.", "structure": {"cell": {"a": 12.636, "c": 3.982}, "sites": [["Ba", "2a", 0, 0, 0], ["Ba", "4g", 0.1693, 0.6693, 0], ["Ta", "2c", 0, 0.5, 0.5], ["Ta", "8j", 0.0766, 0.2131, 0.5], ["O", "2d", 0, 0.5, 0], ["O", "4h", 0.2813, 0.7813, 0.5], ["O", "8i", 0.0779, 0.2084, 0], ["O", "8j", 0.0067, 0.6563, 0.5], ["O", "8j", 0.0683, 0.8595, 0.5]], "relaxed_in": "r²SCAN", "starting_structure": "a calculated one from the Materials Project"}, "values": {"binding_energy_from_the_fermi_level_eV": 25.21, "binding_energy_shift_eV": 3.61, "initial_state_part_eV": 3.44, "screening_part_eV": 0.18, "binding_energy_from_the_fermi_level_by_site_eV": {"Ta1": 25.24, "Ta2": 25.21}, "binding_energy_shift_by_site_eV": {"Ta1": 3.64, "Ta2": 3.61}, "initial_state_part_by_site_eV": {"Ta1": 3.38, "Ta2": 3.45}, "screening_part_by_site_eV": {"Ta1": 0.26, "Ta2": 0.16}, "counted_from": "the Fermi level", "reference_counted_from": "the Fermi level"}, "ground_state": {"method": "r²SCAN", "program": "our DFT code", "energy_above_hull_meV_per_atom": 0, "magnetic_order": "none"}, "notes_on_the_results": {"notes": ["The remaining notes are on the crystal's structure and ground state.", "The ground state's Fermi level lies about 0.5 eV above a gap of about 3.0 eV, with 2 electrons between them for every 46 atoms. A functional without exact exchange, or a high symmetry, can spread out a carrier that the real crystal traps."]}, "run_times": {"this_property": ["VASP, r²SCAN ground state with its core levels, 2 runs: 19 s (1 atom, 23×23×23 k-mesh) and 20 min (46 atoms, 144 k-points) on 16 vCPUs (AMD EPYC).", "VASP, r²SCAN ΔSCF core-level binding energy from a ground state and a core-hole run, 3 runs: from 5.0 min (27 atoms, 4×4×4 k-mesh) to 45 min (92 atoms, 24 k-points) on 16 vCPUs (Intel Xeon), summing to 77 min.", "Together these used 26 vCPU-hours.", "Its runs, timed or not, include those on its reference."]}}